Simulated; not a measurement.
{"formula": "Y2MnPdO6", "space_group": "P2_1/c", "property": "refractive index and optical absorption", "method": {"name": "r²SCAN+U by independent particles, moved to HSE06's gap, without excitons, local fields, phonons or spin–orbit coupling", "program": "dft", "known_error": "We have no test on magnets, and in our tests on 54 other crystals with direct gaps over 1.2 eV, it missed the refractive index measured below the gap by 3% on average."}, "notes": ["The onsets share the error of HSE06's gap. In our tests on 44 magnetic insulators of 3d metals, HSE06 missed the measured gap, mostly an edge of absorption, by 0.7 eV on average, and was usually too wide.", "Coordinates of k are in the reciprocal axes of the conventional cell.", "The remaining notes are on the crystal's structure and ground state.", "r²SCAN+U can choose the wrong magnetic order, or give one to a crystal that really has none."], "caution": "Some of these results are doubtful; see the notes after them.", "values": {"refractive_index_at_long_wavelengths": 2.74, "electronic_permittivity": 7.53, "refractive_index_at_589_nm": 4.83, "refractive_index_at_589_nm_by_polarisation": {"perpendicular to the ab plane": 4.07, "along a": 5.03, "along b": 5.3}, "birefringence_at_long_wavelengths": 0.176, "birefringence_at_589_nm": 1.23, "abbe_number": null, "onset_of_direct_absorption_at_1_per_μm_eV": 2.0, "onset_above_band_gap_eV": 0.26, "onset_of_direct_absorption_at_10_per_μm_eV": 2.11, "direct_absorption_at_589_nm_per_μm": 9.7, "efficiency_of_an_ideal_solar_cell_0.5_μm_thick_by_direct_absorption_percent": 19.1}, "structure": {"cell": {"a": 5.297, "b": 5.715, "c": 9.183, "beta": 123.89}, "sites": [["Y", "4e", 0.2756, 0.076, 0.7522], ["Mn", "2a", 0, 0, 0], ["Pd", "2d", 0.5, 0, 0.5], ["O", "4e", 0.1102, 0.0508, 0.2352], ["O", "4e", 0.2363, 0.7121, 0.0675], ["O", "4e", 0.3526, 0.1756, 0.0548]], "relaxed_in": "r²SCAN+U (U = 1.7 eV on Mn)", "starting_structure": "a calculated one from the Open Quantum Materials Database"}, "ground_state": {"method": "r²SCAN+U", "program": "dft", "energy_above_hull_meV_per_atom": 80, "magnetic_order": "ferromagnetic", "kind_of_order_is_decided_in_this_method": false}, "notes_on_the_results": {"notes": ["Every transition is moved up by 1.03 eV, which makes the least direct gap 1.99 eV, as in HSE06. The band gap in HSE06 is 1.74 eV, and without a phonon or the flip of a spin nothing is absorbed between the two.", "The transition across r²SCAN+U's least direct gap, at the zone-boundary point k = (0, 0.5, 0.5), is weak: its Kane energy 2|p|²/m is 0.93 eV, as a mean over polarisations. Several states lie at each end, and the Kane energy is summed over those at one end. The first transition at that point whose mean Kane energy is 1 eV or more lies 0.18 eV higher.", "The polarisations' onsets lie close together: their spread, from where one reaches 1 per μm to where all do, is 0.06 eV.", "Up to 9 eV, the mean ε₂, smoothed by 0.1 eV, has peaks of 15 at 2.3 eV, 4.7 at 4.7 eV and 4.1 at 6.3 eV.", "Light of 589 nm lies above the direct gap, so the index there is the real part of a complex one, which we haven't tested and which can change fast with the wavelength. The mean index doesn't rise from 656 nm to 486, where it is 3.56 and 2.37, so it has no Abbe number.", "Sunlight (AM1.5G) offers 21.4 mA/cm² above the band gap of 1.74 eV, of which a film 500 nm thick on a mirror, with no reflection at its front, absorbs 14.6 by direct transitions. With only the radiative loss of a perfect absorber with that gap, a film's efficiency would be 19.1%. That is as uncertain as the absorption near the edge.", "The shift exceeds the gap that it corrects, so the strength of the absorption near the edge is uncertain. Where that absorption is strong, the index is uncertain too, even at long wavelengths. In a magnet one shift for all transitions is crude, and those within an ion's own shell, which colour many such crystals, are missing.", "HSE06 can hold up moments and open a false gap in a compound of a 4d or 5d metal that is really a metal, as many ruthenates and molybdates are.", "The remaining notes are on the crystal's structure and ground state.", "The magnetic order is undecided, since the lowest states are too close to rank with confidence.", "The crystal has moments on Pd, which has no U, and in our tests on such compounds the gap in r²SCAN+U was typically a third of HSE06's."]}, "run_times": {"this_property": ["HSE06 single point with band energies (20 atoms, 36 k-points, bands at 9 k-points, spin-polarised): 49 s on 16 vCPUs (AMD EPYC).", "r²SCAN+U single point with independent-particle optics (20 atoms, 168 k-points, 84-point k-mesh for the optics, 190 bands, k·p interpolation between the k-points, spin-polarised): 61 s on 16 vCPUs (AMD EPYC).", "r²SCAN+U single point with independent-particle optics (20 atoms, 168 k-points, 1 k-point for the optics, 66 empty bands, spin-polarised): 56 s on 16 vCPUs (AMD EPYC).", "Together these used 44 vCPU-minutes."]}}